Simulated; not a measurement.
{"series": "CH3NC(CH3)(O)NCH3* → Me-amd* + O* (Me-amd is N,N'-dimethylacetamidinate, C4H9N2), on the clean faces of conductors", "what_changes": "the face", "about": "These values are gathered from the members' own records, and the series may have further members that aren't given here. A pair of members is compared in the methods that have both. The methods disagree on it if two put it in opposite orders, each by more than any stated margin, and it's otherwise too close to tell if one is within that margin. Signs are counted likewise. A percentage is null where the mean size is within the margin. Agreement between methods doesn't show that they're right.", "quantities": [{"quantity": "the reaction's energy, in eV", "methods_and_checks": ["Plane-wave PAW DFT. rev-vdW-DF2 made the structures and vibrations, from starts that learned potentials proposed, and r²SCAN+rVV10, optB88-vdW and RPBE are single points on those structures. optB88-vdW is close kin to rev-vdW-DF2, so their agreement shows little, and RPBE has no dispersion, so it binds large fragments too weakly. A star marks what is adsorbed. Each fragment is alone in its cell on a clean face, where a film that grows is crowded and rough. Energies are electronic, with no zero-point energy unless they say so. Against 9 binding energies of H, O and small molecules on Ru, Rh and Ir, derived from measurements, the mean absolute error was 0.33 eV (29% of the mean size) in rev-vdW-DF2, 0.49 (43%) in r²SCAN+rVV10, 0.33 (29%) in optB88-vdW and 0.29 (25%) in RPBE. In rev-vdW-DF2, all of them were too strong. RPBE's error is mostly that of NH₃ and two alkanes, which it binds too weakly or not at all. In rev-vdW-DF2, 7 differences between them of over 0.2 eV (0.61 on average) were 25% off, and 100% had the right sign. So rev-vdW-DF2 missed our pass mark (0.2 eV and 25%, with differences under 50% off and 85% right in sign). Trends between faces are barely tested. No measured case had a halogen, a precursor or a large ligand, or was on Mo or a compound."], "members": [{"member": "Co(0001)", "rev-vdW-DF2": -1.27, "r²SCAN+rVV10": -1.43, "optB88-vdW": -1.32, "RPBE": -1.47}, {"member": "Cu(111)", "rev-vdW-DF2": -1.17, "r²SCAN+rVV10": -1.27, "optB88-vdW": -1.22, "RPBE": -1.41}, {"member": "Ir(111)", "rev-vdW-DF2": -0.91, "r²SCAN+rVV10": -0.99, "optB88-vdW": -0.93, "RPBE": -0.99}, {"member": "Ni(111)", "rev-vdW-DF2": -1.27, "r²SCAN+rVV10": -1.36, "optB88-vdW": -1.31, "RPBE": -1.43}, {"member": "Rh(111)", "rev-vdW-DF2": -0.98, "r²SCAN+rVV10": -0.98, "optB88-vdW": -1.06, "RPBE": -1.31}, {"member": "Ru(0001)", "rev-vdW-DF2": -1.24, "r²SCAN+rVV10": -1.32, "optB88-vdW": -1.28, "RPBE": -1.37}, {"member": "Ru(10-11)", "rev-vdW-DF2": -1.22, "r²SCAN+rVV10": -1.23, "optB88-vdW": -1.18, "RPBE": -1.22}, {"member": "Ru(10-15)", "rev-vdW-DF2": -1.36, "r²SCAN+rVV10": -1.32, "optB88-vdW": -1.44, "RPBE": -2.19}], "agreement": {"margin": 0.05, "all methods but RPBE": {"on_each_member's_sign": {"agree": 8, "disagree": 0}, "on_each_pair's_order": {"agree": 15, "disagree": 1, "too_close_to_tell": 12}}, "all methods": {"on_each_member's_sign": {"agree": 8, "disagree": 0}, "on_each_pair's_order": {"agree": 13, "disagree": 2, "too_close_to_tell": 13}}, "r²SCAN+rVV10 against rev-vdW-DF2": {"on_each_member's_sign": {"agree": 8, "disagree": 0}, "on_each_pair's_order": {"agree": 15, "disagree": 1, "too_close_to_tell": 12}, "mean_difference": -0.06, "mean_absolute_difference_as_percent_of_the_mean_size": 5.9, "mean_absolute_difference_in_changes_between_members_as_percent_of_their_mean_size": 43.5}, "optB88-vdW against rev-vdW-DF2": {"on_each_member's_sign": {"agree": 8, "disagree": 0}, "on_each_pair's_order": {"agree": 21, "disagree": 0, "too_close_to_tell": 7}, "mean_difference": -0.04, "mean_absolute_difference_as_percent_of_the_mean_size": 4.2, "mean_absolute_difference_in_changes_between_members_as_percent_of_their_mean_size": 24.0}, "RPBE against rev-vdW-DF2": {"on_each_member's_sign": {"agree": 8, "disagree": 0}, "on_each_pair's_order": {"agree": 18, "disagree": 1, "too_close_to_tell": 9}, "mean_difference": -0.246, "mean_absolute_difference_as_percent_of_the_mean_size": 20.9, "mean_absolute_difference_in_changes_between_members_as_percent_of_their_mean_size": 151.0}}}, {"quantity": "the barrier, as the rise from the reactants to the highest of them, the top and the products, in eV", "methods_and_checks": ["Plane-wave PAW DFT. rev-vdW-DF2 made the structures and vibrations, from starts that learned potentials proposed, and r²SCAN+rVV10, optB88-vdW and RPBE are single points on those structures. optB88-vdW is close kin to rev-vdW-DF2, so their agreement shows little, and RPBE has no dispersion, so it binds large fragments too weakly. A star marks what is adsorbed. Each fragment is alone in its cell on a clean face, where a film that grows is crowded and rough. Energies are electronic, with no zero-point energy unless they say so. Against 15 barriers of small molecules on Ru, Rh, Ir and NiAl, derived from measurements (three are those of functionals that match molecular beams, one of them RPBE), the mean absolute error was 0.41 eV (46% of the mean size) in rev-vdW-DF2, 0.50 (55%) in r²SCAN+rVV10, 0.35 (39%) in optB88-vdW and 0.16 (18%) in RPBE. On average rev-vdW-DF2 put the 7 from the gas 0.56 eV (77%) too low, the 5 splittings on the surface 0.29 eV (31%) too low and the 3 recombinations 0.28 eV (22%) too high. In rev-vdW-DF2, 29 differences between them of over 0.2 eV (0.87 on average) were 58% off, and 86% had the right sign. So rev-vdW-DF2 missed our pass mark (0.2 eV and 25%, with differences under 50% off and 85% right in sign). RPBE met it. Trends between faces are barely tested. No measured case had a halogen, a precursor or a large ligand, or was on Mo or a silicide."], "members": [{"member": "Co(0001)", "rev-vdW-DF2": 0.17, "r²SCAN+rVV10": 0.0, "optB88-vdW": 0.16, "RPBE": 0.17}, {"member": "Cu(111)", "rev-vdW-DF2": 0.19, "r²SCAN+rVV10": 0.14, "optB88-vdW": 0.19, "RPBE": 0.26}, {"member": "Ir(111)", "rev-vdW-DF2": 0.38, "r²SCAN+rVV10": 0.44, "optB88-vdW": 0.36, "RPBE": 0.4}, {"member": "Ni(111)", "rev-vdW-DF2": 0.37, "r²SCAN+rVV10": 0.12, "optB88-vdW": 0.36, "RPBE": 0.46}, {"member": "Rh(111)", "rev-vdW-DF2": 0.49, "r²SCAN+rVV10": 0.53, "optB88-vdW": 0.48, "RPBE": 0.5}, {"member": "Ru(0001)", "rev-vdW-DF2": 0.4, "r²SCAN+rVV10": 0.46, "optB88-vdW": 0.38, "RPBE": 0.38}, {"member": "Ru(10-11)", "rev-vdW-DF2": 0.41, "r²SCAN+rVV10": 0.45, "optB88-vdW": 0.41, "RPBE": 0.46}, {"member": "Ru(10-15)", "rev-vdW-DF2": 0.5, "r²SCAN+rVV10": 0.59, "optB88-vdW": 0.45, "RPBE": 0.41}], "agreement": {"margin": 0.05, "all methods but RPBE": {"on_each_member's_sign": {"agree": 7, "disagree": 0, "too_close_to_tell": 1}, "on_each_pair's_order": {"agree": 18, "disagree": 0, "too_close_to_tell": 10}}, "all methods": {"on_each_member's_sign": {"agree": 7, "disagree": 0, "too_close_to_tell": 1}, "on_each_pair's_order": {"agree": 13, "disagree": 3, "too_close_to_tell": 12}}, "r²SCAN+rVV10 against rev-vdW-DF2": {"on_each_member's_sign": {"agree": 7, "disagree": 0, "too_close_to_tell": 1}, "on_each_pair's_order": {"agree": 19, "disagree": 0, "too_close_to_tell": 9}, "mean_difference": -0.0225, "mean_absolute_difference_as_percent_of_the_mean_size": 26.1, "mean_absolute_difference_in_changes_between_members_as_percent_of_their_mean_size": 97.7}, "optB88-vdW against rev-vdW-DF2": {"on_each_member's_sign": {"agree": 8, "disagree": 0}, "on_each_pair's_order": {"agree": 19, "disagree": 0, "too_close_to_tell": 9}, "mean_difference": -0.015, "mean_absolute_difference_as_percent_of_the_mean_size": 4.1, "mean_absolute_difference_in_changes_between_members_as_percent_of_their_mean_size": 12.2}, "RPBE against rev-vdW-DF2": {"on_each_member's_sign": {"agree": 8, "disagree": 0}, "on_each_pair's_order": {"agree": 14, "disagree": 0, "too_close_to_tell": 14}, "mean_difference": 0.0163, "mean_absolute_difference_as_percent_of_the_mean_size": 12.0, "mean_absolute_difference_in_changes_between_members_as_percent_of_their_mean_size": 47.3}}}]}